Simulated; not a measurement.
{"formula": "Hf2Pt3", "space_group": "I4/mmm", "property": "surface energy and work function", "of": {"face": "(0 0 1)", "termination": "half a plane of Pt, with Hf at 1.63 Å beneath it as cut"}, "method": {"name": "r²SCAN on a slab", "program": "dft", "known_error": "In our r²SCAN tests, work functions were 0.2 eV too low on average and up to 0.7 (37 faces of 16 crystals), and five elements' mean surface energies within 21% of measurement; compounds' are untested."}, "notes": ["The surface stress is rough: in our test on one face of a metal, it went from 0.8 to 1.9 N/m with the mesh and the thickness.", "The cut leaves half of one plane on each side, and a face that ends in a whole plane can have very different values.", "The slab is bare and stoichiometric. A learned potential (PET-OMat) chose its cut and starting positions, from which r²SCAN relaxed it. A reconstruction may have been missed, and no other thickness was tried.", "The values leave out spin–orbit coupling."], "values": {"surface_energy_J_per_m2": 1.98, "work_function_eV": 4.34, "tensile_surface_stress_averaged_over_directions_N_per_m": 1.7, "outer_atoms_move_out_from_slab_middle_A": {"Pt": -0.17}}, "structure": {"cell": {"a": 3.463, "c": 14.693}, "sites": [["Hf", "4e", 0, 0, 0.3891], ["Pt", "2a", 0, 0, 0], ["Pt", "4e", 0, 0, 0.1945]], "relaxed_in": "r²SCAN", "starting_structure": "a calculated one from the Materials Project", "slab": {"atoms": 20, "thickness_A": 14.7, "surface_cell": {"a": 3.46, "b": 6.93, "gamma": 90.0}}}, "ground_state": {"method": "r²SCAN", "program": "dft", "energy_above_hull_meV_per_atom": 15, "magnetic_order": "none"}, "notes_on_the_results": {"notes": ["The cut breaks 33.4 Hf–Pt (2.94 Å), 16.7 Pt–Pt (2.86 to 3.46 Å) and 8.3 Hf–Hf (3.26 Å) bonds per nm², for the two new faces together.", "Another cut of this face gives 2.15 J/m²."]}, "run_times": {"this_property": ["The learned potential PET-OMat, first guess at the structure, which DFT may not use (5 atoms): 11 s on 4 vCPUs (AMD EPYC).", "The learned potential PET-OMat, screening and relaxations of candidate slabs, 3 runs (at most 112 atoms): from 27 s (1 face) to 3.0 min (14 faces) on 16 vCPUs, summing to 4.4 min.", "r²SCAN relaxation in a fixed cell (30 atoms, 64 k-points, cell with vacuum, 5 steps): 5.1 min on 4 vCPUs (Intel Xeon Platinum 8375C).", "r²SCAN single point, 3 runs: from 47 s (5 atoms, 2,268 k-points) to 5.8 min (30 atoms, 84 k-points, cell with vacuum) on 4 vCPUs, summing to 7.9 min.", "r²SCAN relaxation in a fixed cell, 4 runs (cell with vacuum): from 10 s (10 atoms, 121 k-points, 4 steps) to 2.8 min (50 atoms, 30 k-points, 6 steps) on 16 vCPUs (AMD EPYC), summing to 5.3 min.", "r²SCAN single point, 2 runs: 33 s (10 atoms, 256 k-points, cell with vacuum) and 73 s (5 atoms, 2,240 k-points) on 4 vCPUs (AMD EPYC).", "r²SCAN single point, 5 runs: from 32 s (20 atoms, 128 k-points, cell with vacuum) to 2.5 min (50 atoms, 56 k-points, cell with vacuum) on 16 vCPUs (AMD EPYC), summing to 6.4 min.", "Together these used 5.3 vCPU-hours.", "These runs were for 5 cuts of its faces together."]}}